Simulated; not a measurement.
{"formula": "Y2NiPdC", "space_group": "P4/mmm", "property": "relaxed structure and formation energy", "method": {"name": "r²SCAN", "program": "dft", "known_error": "On alloys and other crystals with few anions or none in our tests, it missed measured formation enthalpies by 0.05 eV per atom and volumes by 1.5% on average. Its competing phases and elements may have used any of our builds. Put on one zero, their energies agreed within 0.13 meV per atom in nine of ten, but about one magnetic run in fifty ended in another state."}, "notes": ["A learned potential took the relaxation's first steps, and DFT finished it. No distortion of lower symmetry was looked for, except any that an order of spins or orbitals brings, so the crystal may be unstable against one.", "The hull is built from a list of measured and predicted phases of these elements, in the same method. Most of those were relaxed by a learned potential and then loosely by DFT, which in a few left the potential's cell as it was.", "In our tests the cohesive energies of 22 transition metals missed by 0.4 eV per atom on average, and a compound carries its elements' errors in proportion.", "The states at the Fermi level are averaged over about 0.1 eV.", "Our list of phases has no other structure of this formula, so none was compared."], "structure": {"cell": {"a": 4.963, "c": 3.605}, "sites": [["Y", "2e", 0, 0.5, 0.5], ["Ni", "1a", 0, 0, 0], ["Pd", "1c", 0.5, 0.5, 0], ["C", "1b", 0, 0, 0.5]], "relaxed_in": "r²SCAN", "before_relaxation": {"source": "a calculated one from the Alexandria database", "space_group": "P4/mmm", "cell": {"a": 4.979, "c": 3.644}, "sites": [["Y", "2e", 0, 0.5, 0.5], ["Ni", "1a", 0, 0, 0], ["Pd", "1c", 0.5, 0.5, 0], ["C", "1b", 0, 0, 0.5]]}}, "values": {"formation_energy_eV_per_atom": -0.607, "energy_above_hull_meV_per_atom": 46, "cohesive_energy_eV_per_atom": 5.53, "band_gap_eV": 0.0, "states_at_fermi_level_per_eV_per_atom": 0.45, "unenhanced_sommerfeld_coefficient_mJ_per_K2_per_mol_of_atoms": 1.06, "density_g_per_cm3": 6.64, "volume_Å3_per_atom": 17.76, "magnetic_order": "none", "dimensions_of_bonding": 3, "is_polar": false, "nearest_neighbours_Å": {"Ni–C": 1.8, "Y–C": 2.48, "Y–Pd": 3.07}, "neighbours": {"Y": "2 C at 2.48 Å (180° apart), 4 Ni at 3.07 Å, 4 Pd at 3.07 Å and 6 Y (4 at 3.51 and 2 at 3.61 Å)", "Ni": "2 C at 1.80 Å (180° apart), 8 Y at 3.07 Å and 4 Pd at 3.51 Å", "Pd": "8 Y at 3.07 Å, 4 Ni at 3.51 Å and 2 Pd at 3.61 Å", "C": "2 Ni at 1.80 Å (180° apart) and 4 Y at 2.48 Å [CNi₂Y₄ octahedron]"}, "shortest_distances_of_other_pairs_Å": {"Ni–Ni": 3.61}, "lowest_mixture_of_other_formulas": [{"formula": "YNiC", "space_group": "P4_2/mmc", "share_of_atoms": 0.6, "formation_energy_eV_per_atom": -0.474, "structure_is_by_analogy": true}, {"formula": "YPd", "space_group": "Cmcm", "share_of_atoms": 0.4, "formation_energy_eV_per_atom": -0.921, "structure_is_from": "the Materials Project"}], "energy_above_that_mixture_meV_per_atom": 46}, "notes_on_the_results": {"notes": ["The formation energy is relative to hcp Y (ferromagnetic in r²SCAN, unlike the real metal; the moments lower that metal by about 40 meV per Y atom), ferromagnetic fcc Ni, fcc Pd (ferromagnetic in r²SCAN, unlike the real metal; the moments lower that metal by about 10 meV per Pd atom) and graphite.", "No lower state came from starting with parallel or opposed spins."]}, "run_times": {"relaxation_and_ground_state": ["The learned potential PET-OMat, first guess at the structure, which DFT may not use (5 atoms): 7 s on 4 vCPUs (Intel Xeon).", "r²SCAN single point, 12 runs: from 6 s (5 atoms, 350 k-points, light settings) to 20 s (10 atoms, 192 k-points, spin-polarised, light settings) on 4 vCPUs (AMD EPYC), summing to 2.2 min.", "r²SCAN relaxation (5 atoms, 432 k-points, 4 steps): 13 s on 4 vCPUs (AMD EPYC).", "r²SCAN single point with band energies (5 atoms, 504 k-points, bands at 239 k-points): 13 s on 4 vCPUs (AMD EPYC).", "Together these used 11 vCPU-minutes."]}}